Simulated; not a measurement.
{"formula": "Sc3RhSi3", "space_group": "Pnma", "property": "plasma frequency and Fermi velocity", "method": {"name": "r²SCAN", "program": "The DFT code and BoltzTraP2 26.3.1", "known_error": "In our tests on 28 metals, its plasma frequencies missed the measured ones by 13% in the median and were mostly too high, most of all in the magnets Fe and FeSn, at 1.7 and 2.6 times the measured."}, "notes": ["BoltzTraP2 interpolated the bands from 540 irreducible k-points. The sums over the Fermi surface are at 300 K, without spin–orbit coupling. The plasma frequency is Drude's, unscreened. All electrons are taken to have one mean free path λ, which isn't calculated. Correlations that make electrons heavier are left out.", "These are the figures of the magnetic order that is given, and can change much with that order."], "caution": "The crystal's structure or ground state is in some doubt; see the notes after the results.", "structure": {"cell": {"a": 11.679, "b": 4.016, "c": 10.194}, "sites": [["Sc", "4c", 0.0206, 0.25, 0.1227], ["Sc", "4c", 0.1017, 0.25, 0.42], ["Sc", "4c", 0.2996, 0.25, 0.1581], ["Rh", "4c", 0.1784, 0.25, 0.8887], ["Si", "4c", 0.0446, 0.25, 0.6946], ["Si", "4c", 0.3228, 0.25, 0.5138], ["Si", "4c", 0.3419, 0.25, 0.7494]], "relaxed_in": "r²SCAN", "starting_structure": "a calculated one from the Materials Project"}, "values": {"plasma_frequency_eV": 1.75, "rms_fermi_velocity_1e5_m_per_s": 2.16, "resistivity_times_mean_free_path_1e-16_ohm_m2": 39.1, "lowest_plasma_frequency_eV": 1.58, "highest_plasma_frequency_eV": 1.88, "resistivity_times_mean_free_path_along_best_axis_1e-16_ohm_m2": 33.8, "resistivity_times_mean_free_path_along_worst_axis_1e-16_ohm_m2": 43.2, "spin_polarisation_of_current_percent": 10}, "ground_state": {"method": "r²SCAN", "program": "dft", "energy_above_hull_meV_per_atom": 0, "magnetic_order": "ferromagnetic", "kind_of_order_is_decided_in_this_method": false}, "notes_on_the_results": {"notes": ["The plasma frequency is 1.88 eV along b, 1.76 along c and 1.58 along a, with a root mean square of 1.75.", "The resistivity times λ is 33.8 × 10⁻¹⁶ Ω m² along b, 41.7 along c and 43.2 along a, with a harmonic mean of 39.1.", "The mean plasma frequency is 1.30 eV for the majority spin and 1.17 eV for the minority spin, which add in squares. In these sums the two spins have 0.26 and 0.17 states per eV and atom, with root-mean-square velocities of 2.07 and 2.30 × 10⁵ m/s. With one relaxation time, the current's spin polarisation is 10%, in favour of the majority spin.", "The remaining notes are on the crystal's structure and ground state.", "Learned potentials relaxed some other structures of this formula and put them higher, and DFT didn't calculate them, so one may still be lower.", "The magnetic order is undecided, since the lowest states are too close to rank with confidence. DFT often gives a metal weak moments that the real one lacks, so this one's may not be real."]}, "run_times": {"this_property": ["r²SCAN single point with band energies, 8 runs (28 atoms, 216 k-points, spin-polarised): from 70 s (bands at 40 k-points) to 2.6 min (bands at 320 k-points) on 16 vCPUs (AMD EPYC), summing to 16 min.", "BoltzTraP2, band interpolation and Boltzmann transport, 4 runs (28 atoms): from 3 s (20 bands, 40 irreducible k-points) to 5 s (21 bands, 540 irreducible k-points) on 4 vCPUs (Intel Xeon), summing to 16 s.", "Together these used 4.3 vCPU-hours."]}}